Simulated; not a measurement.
{"formula": "RbKFeCl4", "space_group": "P2_1", "property": "relaxed structure and formation energy", "method": {"name": "r²SCAN+U+rVV10 (U = 2.5 eV on Fe)", "program": "dft", "known_error": "On oxides and halides with a U in our tests, it missed measured formation enthalpies by 0.03 eV per atom and volumes by 2% on average. Its competing phases and elements may have used any of our builds. Put on one zero, their energies agreed within 0.13 meV per atom in nine of ten, but about one magnetic run in fifty ended in another state."}, "notes": ["A learned potential took the relaxation's first steps, and DFT finished it. No distortion of lower symmetry was looked for, except any that an order of spins or orbitals brings, so the crystal may be unstable against one.", "The hull is built from a list of measured and predicted phases of these elements, in the same method. Most of those were relaxed by a learned potential and then loosely by DFT, which in a few left the potential's cell as it was.", "The energies of the metals with a U, and of O₂, F₂ and Cl₂, each have a shift that is fitted to measured formation enthalpies.", "A label such as Cl1 counts that element's sites, in the structure's order.", "The formation energy is relative to bcc Rb, bcc K, Fe's fitted energy and Cl₂'s fitted energy.", "Our list of phases has no other structure of this formula, so none was compared.", "In our tests on five chlorides and bromides, the gap in r²SCAN with a U was up to 1.5 eV too narrow.", "r²SCAN+U+rVV10 can choose the wrong magnetic order, or give one to a crystal that really has none.", "With a U, an order of the d orbitals can distort a crystal far more than it really does."], "caution": "Some of these results are doubtful; see the notes after them.", "values": {"formation_energy_eV_per_atom": -1.804, "energy_above_hull_meV_per_atom": 35, "band_gap_eV": 2.97, "gap_is_direct": false, "least_direct_gap_eV": 2.99, "density_g_per_cm3": 2.59, "volume_Å3_per_atom": 29.49, "magnetic_order": "antiferromagnetic", "kind_of_order_is_decided_in_this_method": false, "net_moment_μB_per_formula_unit": 0.0, "dimensions_of_bonding": 3, "is_polar": true, "nearest_neighbours_Å": {"Fe–Cl": 2.3, "K–Cl": 3.14, "Rb–Cl": 3.27}, "neighbours": {"Rb": "8 Cl at 3.27 to 3.75 Å", "K": "7 Cl at 3.14 to 3.31 Å", "Fe": "4 Cl (2 at 2.30, 1 at 2.31 and 1 at 2.34 Å) [FeCl₄ tetrahedron, angles 99 to 117°]", "Cl1": "1 Fe at 2.30 Å, 2 K at 3.17 and 3.31 Å and 1 Rb at 3.27 Å", "Cl2": "1 Fe at 2.30 Å, 1 K at 3.15 Å and 3 Rb (1 at 3.27, 1 at 3.53 and 1 at 3.75 Å)", "Cl3 and Cl4": "1 Fe at 2.31 to 2.34 Å, 2 K at 3.14 to 3.19 Å and 2 Rb at 3.34 to 3.37 Å"}, "shortest_distances_of_other_pairs_Å": {"K–Fe": 3.69, "Rb–Fe": 3.98}, "lowest_mixture_of_other_formulas": [{"formula": "Rb2FeCl4", "space_group": "I4/mmm", "share_of_atoms": 0.5, "formation_energy_eV_per_atom": -1.847, "structure_is_by_analogy": true}, {"formula": "KFeCl3", "space_group": "Pnma", "share_of_atoms": 0.357, "formation_energy_eV_per_atom": -1.671, "structure_is_from": "the Materials Project"}, {"formula": "KCl", "space_group": "Fm-3m", "share_of_atoms": 0.143, "formation_energy_eV_per_atom": -2.232, "structure_is_from": "the Materials Project"}], "energy_above_that_mixture_meV_per_atom": 35}, "structure": {"cell": {"a": 7.002, "b": 7.038, "c": 8.862, "beta": 109.01}, "sites": [["Rb", "2a", 0.2266, 0, 0.4312], ["K", "2a", 0.2861, 0.9988, 0.9474], ["Fe", "2a", 0.2721, 0.5174, 0.1927], ["Cl", "2a", 0.0852, 0.5703, 0.9299], ["Cl", "2a", 0.089, 0.5161, 0.3667], ["Cl", "2a", 0.4859, 0.2574, 0.2466], ["Cl", "2a", 0.4881, 0.2609, 0.7475]], "relaxed_in": "r²SCAN+U+rVV10 (U = 2.5 eV on Fe)", "before_relaxation": {"source": "a calculated one from the Alexandria database", "space_group": "P2_1/m", "cell": {"a": 7.233, "b": 7.251, "c": 9.048, "beta": 108.29}, "sites": [["Rb", "2e", 0.2219, 0.25, 0.4299], ["K", "2e", 0.2847, 0.25, 0.9506], ["Fe", "2e", 0.7268, 0.25, 0.8056], ["Cl", "2e", 0.9056, 0.25, 0.0637], ["Cl", "2e", 0.9187, 0.25, 0.6455], ["Cl", "4f", 0.4862, 0.5045, 0.2487]]}}, "notes_on_the_results": {"notes": ["The lowest orders that were compared lie within 1 meV per magnetic atom of each other, so in this method the crystal would order only below about 10 K, if at all, unless other pairs of spins couple more strongly.", "The crystal's relaxation began in space group P2_1/m with 14 atoms in the primitive cell, and didn't keep that symmetry.", "The magnetic order is undecided, since the lowest states are too close to rank with confidence.", "Occupations of the d shells' natural orbitals, out of 1 for each spin, with U = 2.5 eV on Fe: Fe, majority 1.00 × 3, 0.99 × 2 and minority 0.99, 0.11, 0.09, 0.07, 0.05.", "The electrons with a U may settle in several states, and this is the lowest that a search found in this cell. The orbitals with a U have less symmetry than the starting structure, and the atoms were free to follow.", "The band gap is indirect, from the zone-boundary point k = (0.5, 0.5, −0.5) to Γ. The least direct gap lies at the zone-boundary point k = (0.5, 0.5, −0.5). Here k is in the reciprocal axes of the conventional cell."]}, "run_times": {"relaxation_and_ground_state": ["The learned potential PET-OMat, first guess at the structure, which DFT may not use (14 atoms): 12 s on 4 vCPUs (AMD EPYC).", "r²SCAN+U+rVV10 single point, 10 runs (14 atoms): from 13 s (16 k-points, light settings) to 60 s (24 k-points, spin-polarised) on 4 vCPUs (Intel Xeon), summing to 7.2 min.", "r²SCAN+U+rVV10 single point, 12 runs (spin-polarised): from 10 s (14 atoms, 18 k-points, light settings) to 77 s (14 atoms, 96 k-points) on 16 vCPUs, summing to 5.1 min.", "r²SCAN+U+rVV10 search for the lowest filling of the orbitals, 3 runs (14 atoms, 6 k-points, spin-polarised, light settings): 37 s to 11 min each on 4 vCPUs (Intel Xeon), summing to 19 min.", "r²SCAN+U+rVV10 relaxation, 2 runs (14 atoms, 24 k-points, spin-polarised): 20 s (2 steps) and 71 s (8 steps) on 16 vCPUs (Intel Xeon).", "r²SCAN+U+rVV10 single point with band energies, 2 runs (14 atoms, 96 k-points, spin-polarised): 88 s (bands at 106 k-points) and 1.9 min (bands at 30 k-points) on 16 vCPUs (Intel Xeon).", "Together these used 4.4 vCPU-hours."]}}